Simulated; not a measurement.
{"formula": "Tl3Nd2ErSe6", "space_group": "C2/m", "property": "relaxed structure and formation energy", "method": {"name": "r²SCAN+rVV10", "program": "our DFT code"}, "notes": ["A learned potential took the relaxation's first steps, and DFT finished it. No distortion of lower symmetry was looked for, except any that an order of spins or orbitals brings, so the crystal may be unstable against one.", "The values with spin–orbit coupling rest on a further run, with no atom moved. All the others leave it out. In our tests on six compounds, our DFT code and VASP differed by 0.01 eV per atom on average in the coupling's effect on the formation energy.", "The hull is built from a list of measured and predicted phases of these elements, in the same method. Most of those were relaxed by a learned potential and then loosely by DFT, which in a few left the potential's cell as it was.", "A label such as Tl1 counts that element's sites, in the structure's order.", "The formation energy is relative to hcp Tl, double hcp Nd, hcp Er (taken without spin, though weak 5d moments would lower that metal by about 20 meV per atom in r²SCAN with 4f frozen) and trigonal Se.", "Our list of phases has no other structure of this formula, so none was compared.", "Nd and Er are calculated as trivalent, with their 4f electrons held in the core, so those moments and levels are left out. Their PAW files are pslibrary's, regenerated with an added f projector that was set by agreement with VASP.", "Holding 4f in the core leaves false steps in formation energy from one lanthanide to the next. The energy above the hull mostly cancels these steps. A frozen 4f shell overstates the lanthanides' contraction. In our r²SCAN tests against measured cells, insulators' volumes were typically 2% too large with Pr or Nd and 1 to 2% too small with Dy to Tm, against 0.5% too large with Y, La or Lu.", "The gap in r²SCAN+rVV10 is typically 20 to 30% too narrow, by our tests.", "Its values with spin–orbit coupling are our DFT code's without it, plus the changes that VASP finds in r²SCAN, since our DFT code can't add it with our PAW files that hold 4f electrons in the core."], "values": {"formation_energy_eV_per_atom": -1.586, "energy_above_hull_meV_per_atom": 4, "band_gap_eV": 1.36, "gap_is_direct": false, "least_direct_gap_eV": 1.91, "density_g_per_cm3": 7.23, "volume_Å3_per_atom": 29.55, "magnetic_order_without_4f_moments": "none", "formation_energy_with_spin_orbit_eV_per_atom": -1.552, "band_gap_with_spin_orbit_eV": 1.3, "least_direct_gap_with_spin_orbit_eV": 1.76, "dimensions_of_bonding": 3, "is_polar": false, "nearest_neighbours_Å": {"Er–Se": 2.85, "Nd–Se": 2.95, "Tl–Se": 3.27}, "neighbours": {"Tl1": "6 Se (4 at 3.27 and 2 at 3.35 Å) [TlSe₆ octahedron, angles 77 to 103°]", "Tl2": "6 Se (2 at 3.27, 2 at 3.28 and 2 at 3.34 Å) [TlSe₆ octahedron, angles 77 to 102°]", "Nd": "6 Se (4 at 2.95 and 2 at 2.96 Å) [NdSe₆ octahedron, angles 85 to 93°]", "Er": "6 Se (4 at 2.85 and 2 at 2.86 Å) [ErSe₆ octahedron]", "Se1": "1 Er at 2.86 Å, 2 Nd at 2.96 Å and 3 Tl (2 at 3.28 and 1 at 3.35 Å)", "Se2": "1 Er at 2.85 Å, 2 Nd at 2.95 Å and 3 Tl (2 at 3.27 and 1 at 3.34 Å)"}, "lowest_mixture_of_other_formulas": [{"formula": "TlNdSe2", "space_group": "R-3m", "share_of_atoms": 0.667, "formation_energy_eV_per_atom": -1.585, "structure_is_from": "the Materials Project"}, {"formula": "TlErSe2", "space_group": "R-3m", "share_of_atoms": 0.333, "formation_energy_eV_per_atom": -1.601, "structure_is_from": "the Materials Project"}], "energy_above_that_mixture_meV_per_atom": 4}, "structure": {"cell": {"a": 7.306, "b": 12.646, "c": 8.051, "beta": 107.59}, "sites": [["Tl", "2a", 0, 0, 0], ["Tl", "4g", 0, 0.3309, 0], ["Nd", "4h", 0, 0.1664, 0.5], ["Er", "2d", 0, 0.5, 0.5], ["Se", "4i", 0.2484, 0, 0.7123], ["Se", "8j", 0.2307, 0.3389, 0.7091]], "relaxed_in": "r²SCAN+rVV10", "before_relaxation": {"source": "a calculated one from the Alexandria database", "space_group": "C2/m", "cell": {"a": 7.397, "b": 12.808, "c": 8.142, "beta": 107.62}, "sites": [["Tl", "2a", 0, 0, 0], ["Tl", "4g", 0, 0.3315, 0], ["Nd", "4h", 0, 0.1665, 0.5], ["Er", "2d", 0, 0.5, 0.5], ["Se", "4i", 0.2469, 0, 0.7095], ["Se", "8j", 0.2306, 0.3385, 0.7072]]}}, "notes_on_the_results": {"notes": ["Through its 6 Se, each Tl shares edges with 6 Tl, 4 Nd and 2 Er, and corners with 4 Nd and 2 Er. Through its 6 Se, Nd shares edges with 6 Tl, 3 Nd and 3 Er, and corners with 6 Tl. Through its 6 Se, Er shares edges with 6 Tl and 6 Nd, and corners with 6 Tl.", "No moments survive from a start with parallel spins.", "The band gap is indirect, from the zone-boundary point k = (0, 0, 0.5) to the zone-boundary point k = (0.5, 0.5, −0.5). The least direct gap lies at the zone-boundary point k = (0, 0, 0.5). Here k is in the reciprocal axes of the conventional cell.", "In VASP's r²SCAN, the gap with spin–orbit coupling is 1.36 eV, against 1.41 eV without it."], "on_the_method": {"known_error": "On compounds with a large volume per atom in our tests, it missed measured formation enthalpies by 0.06 eV per atom and volumes by 1.7% on average. Its competing phases and elements may have used any of our builds. Put on one zero, their energies agreed within 0.13 meV per atom in nine of ten, but about one magnetic run in fifty ended in another state."}}, "run_times": {"relaxation_and_ground_state": ["The learned potential PET-OMat, first guess at the structure, which DFT may not use (12 atoms): 8 s on 4 vCPUs (Intel Xeon).", "Our DFT code, r²SCAN+rVV10 single point (12 atoms, 24 k-points, spin-polarised): 29 s on 4 vCPUs (Intel Xeon).", "Our DFT code, r²SCAN+rVV10 relaxation, 2 runs (12 atoms): 5 s (24 k-points, 6 steps) and 7 s (108 k-points, 3 steps) on 16 vCPUs (AMD EPYC).", "Our DFT code, r²SCAN+rVV10 single point with band energies, 2 runs (12 atoms, 24 k-points): 7 s (bands at 77 k-points) and 17 s (bands at 56 k-points) on 16 vCPUs.", "Our DFT code, r²SCAN+rVV10 single point with band energies (12 atoms, 24 k-points, bands at 17 k-points): 24 s on 4 vCPUs (Intel Xeon)."]}}